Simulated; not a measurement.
{"formula": "V7Sn", "space_group": "I4/mmm", "property": "optical response and colour of a metal", "method": {"name": "r²SCAN", "program": "dft", "known_error": "In our tests on 21 metals, its reflectance near 633 nm missed the measured one by 4 percentage points in the median, but by 19 to 28 in copper, TiN and AuAl₂, and in an earlier test by 38 in VN."}, "notes": ["The spectrum is that of independent particles, without local fields or spin–orbit coupling. The free electrons' damping isn't calculated, but taken as 0.1 eV. The transitions between bands are smeared by 0.1 eV, and their lifetimes, which would smooth peaks and dips, are left out.", "A reflectance is a flat surface's at normal incidence, and the colour is that of its mirror reflection in daylight. They and ε are means over polarisations. The film is free-standing and has that mean ε, and the sunlight is AM1.5G. The sphere is far smaller than the wavelength, and a value for a range is a mean over photon energy. The dip is the lowest clear local minimum from 390 to 750 nm, and its place is only rough.", "These are the figures of the magnetic order that is given, and can change much with that order. The plasma energy and colour can be far off if the moments are false. Its magnetic order, with its orbitals, has less symmetry than the structure, and so adds to any difference between polarisations. Domains, or warmth, would average that part out.", "The lowest plasmon is taken as the first energy at which ε₁ rises through zero with an ε₂ under 2, or under 5 if that zero is sharp. The strongest peak of energy loss can lie far higher. Over 8 eV ε₁ often grazes zero, so the plasmon can be many eV wide, and another zero could have counted. Its energy hasn't been tested against measurement.", "The remaining notes are on the crystal's structure and ground state.", "r²SCAN can give a metal moments that are too large, or that the real one lacks, and can choose the wrong order."], "caution": "The crystal's structure or ground state is in some doubt; see the notes after the results.", "structure": {"cell": {"a": 4.309, "c": 12.468}, "sites": [["V", "2a", 0, 0, 0], ["V", "4e", 0, 0, 0.248], ["V", "8g", 0, 0.5, 0.1378], ["Sn", "2b", 0, 0, 0.5]], "relaxed_in": "r²SCAN", "starting_structure": "a calculated one from the Alexandria database"}, "values": {"unscreened_plasma_energy_of_free_electrons_eV": 3.04, "polarisation_of_plasmon_and_onset": "across c", "lowest_plasmon_eV": 18.32, "interband_onset_eV": null, "reflectance_percent": {"450 nm": 51, "550 nm": 52, "633 nm": 54, "650 nm": 55}, "permittivity_at_633_nm": {"ε1": 2.3, "ε2": 23}, "dip_in_reflectance": {"wavelength_nm": 480, "reflectance_percent": 50}, "interband_ε2": {"0.5 eV": 61, "0.75 eV": 46, "1 eV": 45, "1.25 eV": 42, "1.5 eV": 33, "2 eV": 22, "3 eV": 24, "5 eV": 8.0}, "colour_CIELAB": {"L*": 77, "a*": 1, "b*": 1, "C*": 2}, "sunlight_absorbed_by_an_opaque_piece_percent": 42, "daylight_through_a_10_nm_film_percent": 20, "width_of_hyperbolic_range_eV": null, "absorption_of_a_small_sphere_in_water_um2_per_um3": {"400 to 700 nm": 10, "700 to 1350 nm": 3.9}, "mean_interband_ε2_from_800_to_2500_nm": 44}, "ground_state": {"method": "r²SCAN", "program": "dft", "energy_above_hull_meV_per_atom": 10, "magnetic_order": "ferrimagnetic", "kind_of_order_is_decided_in_this_method": false}, "notes_on_the_results": {"notes": ["The free electrons' plasma energy is 3.04 eV (3.3 across c and 2.3 along c). The plasmon is given for light polarised across c, where the crystal conducts best. That polarisation's ε₁ first rises through zero at 0.65 eV, but with an ε₂ of 50 that is too damped to count as a plasmon. The lowest zero that is sharp, or has little loss, is the plasmon at 18.32 eV.", "Up to 8 eV, the mean ε₂ of the transitions between bands has a local peak of 24 at 3.3 eV. For light polarised across c, the ε₂ of the transitions between bands is already over 1 at 0.3 eV, the lowest energy that is looked at, so no onset is given. A clear window, in which it stays under 1 just above the plasmon, is looked for only where the plasmon lies under 5 eV.", "At 633 nm, by axis, ε is 1.7 + 23i across c and 3.6 + 22i along c. Depending on the polarisation, the reflectance runs from 53 to 56%, a contrast of 3 points.", "The absorption of a small sphere of it in water has no strong, clear peak between 0.5 and 5 eV, but rises to 60 μm² per μm³ by 5 eV. The sphere's plasmon needs ε₁ near −3.5 and a small ε₂.", "From 1.32 eV to 1.70 eV, ε₁ is negative for one polarisation and positive for another, and that is the widest of several such stretches. But to count as hyperbolic it has to be larger in size than ε₂ in both, and no such range is 0.05 eV wide. Within that stretch it comes nearest at 1.56 eV, where ε is −2.1 + 31i across c and 5.0 + 32i along c.", "The order of its spins splits polarisations that the structure makes alike, so its contrast between polarisations and any hyperbolic range may owe something to that order, and aren't given as values.", "The remaining notes are on the crystal's structure and ground state.", "The magnetic order is undecided, since most of the net moment is that of V spins, alone or in chains or layers, on which the other spins' couplings largely cancel, and no order was obtained that differs only in that these alternate.", "In its magnetic order, a distortion strains the crystal by up to 0.4%, which is averaged out in the structure that is given."]}, "run_times": {"this_property": ["r²SCAN single point with independent-particle optics (8 atoms, 768 k-points, 71 empty bands, spin-polarised): 22 min on 16 vCPUs (AMD EPYC)."]}}